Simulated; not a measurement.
{"formula": "PtCuAg", "space_group": "I4mm", "property": "plasma frequency and Fermi velocity", "method": {"name": "r²SCAN", "program": "The DFT code and BoltzTraP2 26.3.1", "known_error": "In our tests on 28 metals, its plasma frequencies missed the measured ones by 13% in the median and were mostly too high, most of all in the magnets Fe and FeSn, at 1.7 and 2.6 times the measured."}, "notes": ["BoltzTraP2 interpolated the bands from 387 irreducible k-points. The sums over the Fermi surface are at 300 K, without spin–orbit coupling. The plasma frequency is Drude's, unscreened. All electrons are taken to have one mean free path λ, which isn't calculated. Correlations that make electrons heavier are left out."], "structure": {"cell": {"a": 2.811, "c": 11.101}, "sites": [["Pt", "2a", 0, 0, 0], ["Cu", "2a", 0, 0, 0.3499], ["Ag", "2a", 0, 0, 0.6858]], "relaxed_in": "r²SCAN", "starting_structure": "a calculated one from the Alexandria database"}, "values": {"plasma_frequency_eV": 7.07, "rms_fermi_velocity_1e5_m_per_s": 8.87, "resistivity_times_mean_free_path_1e-16_ohm_m2": 8.87, "lowest_plasma_frequency_eV": 6.26, "highest_plasma_frequency_eV": 7.45, "resistivity_times_mean_free_path_along_best_axis_1e-16_ohm_m2": 7.75, "resistivity_times_mean_free_path_along_worst_axis_1e-16_ohm_m2": 12.5}, "ground_state": {"method": "r²SCAN", "program": "dft", "energy_above_hull_meV_per_atom": 74, "magnetic_order": "none"}, "notes_on_the_results": {"notes": ["The plasma frequency is 7.45 eV in the ab plane and 6.26 along c, with a root mean square of 7.07. On their own k-mesh, these sums have 0.36 states per eV and atom at the Fermi level.", "The resistivity times λ is 7.75 × 10⁻¹⁶ Ω m² in the ab plane and 12.5 along c, with a harmonic mean of 8.87."]}, "run_times": {"this_property": ["r²SCAN single point with band energies, 3 runs (3 atoms, 1,125 k-points): from 15 s (bands at 161 k-points) to 23 s (bands at 320 k-points) on 4 vCPUs (Intel Xeon), summing to 59 s.", "BoltzTraP2, band interpolation and Boltzmann transport, 2 runs (3 atoms, 4 bands): 8 s (161 irreducible k-points) and 8 s (387 irreducible k-points) on 4 vCPUs (AMD EPYC).", "Together these used 5.0 vCPU-minutes."]}}